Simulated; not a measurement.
{"formula": "Sr3GaN3", "space_group": "P6_3/m", "property": "point defect", "of": {"defect": "O on N's site"}, "method": {"name": "r²SCAN supercell at one k-point, searched from several starting structures in PBEsol, relaxed in VASP, given its energies by single points in our DFT code, corrected for its size, and set against HSE06's band edges", "program": "VASP 6.6.1 for the supercells' structures, with our DFT code for their energies, our DFT code for the band edges and the permittivity, and pydefect 0.10.1 for the correction", "known_error": "Twenty donors' levels were 0.15 eV from measured ones on average, but the seven deeper than 0.1 eV were 0.4 off and the worst 1.4; formation energies were 0.5 eV off for Schottky and Frenkel pairs, nearly all in halides, and a like calculation of neutral oxygen vacancies was 0.8 eV off. All those tests but the oxygen vacancies' had VASP's energies for the supercells, and not our DFT code's. The cells weren't relaxed again in our DFT code, which would usually change the energies only slightly."}, "notes": ["Charges from +1 to −1 were calculated, in a supercell of 84 atoms whose images lie 10.8 Å apart. There, at one mean-value k-point, away from Γ, VASP relaxed nine defect structures with PBEsol, and then, with r²SCAN, the best at each charge that the defect held. A relaxation stops, often at its first step in the second functional, once it is predicted to gain under 4 meV more in the first or 8 meV in the second, and that gain is counted. One that runs out of steps may have up to 50 meV left. The size correction (after Kumagai and Oba) uses a static permittivity of 13.7 to 14.3 by axis.", "Only the nearest neighbours are listed, so longer bonds may be left out."], "caution": "Some of these results are doubtful; see the notes after them.", "structure": {"cell": {"a": 7.57, "c": 5.408}, "sites": [["Sr", "6h", 0.358, 0.0719, 0.25], ["Ga", "2c", "1/3", "2/3", 0.25], ["N", "6h", 0.0956, 0.693, 0.25]], "relaxed_in": "r²SCAN", "starting_structure": "a measured one from the Crystallography Open Database"}, "values": {"host_band_gap_eV": 1.42, "stable_charges": [1, 0], "further_charges_may_be_stable": true, "transition_levels": [{"charges": "+1/0", "above_valence_band_eV": 1.41, "below_conduction_band_eV": 0.02, "kind": "shallow donor"}], "formation_energy_with_fermi_level_at_valence_band_top_eV": {"+1": -0.61, "0": 0.79}, "formation_energy_with_fermi_level_in_mid_gap_eV": 0.1, "growth_for_these_energies": {"favours_the_defect": "most", "chemical_potentials_from_elements_at_0_K_eV": {"O": -5.29, "N": -1.03}, "in_equilibrium_with": ["N₂ gas at 1000 K and 1 bar", "solid SrGa₂ from the Materials Project", "solid SrO from the Materials Project"]}}, "ground_state": {"method": "r²SCAN", "program": "our DFT code", "energy_above_hull_meV_per_atom": 0, "magnetic_order": "none"}, "notes_on_the_results": {"notes": ["Aligned by the mean electrostatic potential, HSE06's valence-band top lies 0.47 eV below r²SCAN's, and its conduction-band bottom 0.06 eV above r²SCAN's, whose gap is 0.89 eV with the supercell's settings. Unless it is said below, a deep level stays put while those edges move, so its depth changes by that edge's shift.", "The formation energies and levels are from single points in our DFT code with r²SCAN, at the same k-point, on the structures that VASP relaxed: the perfect cell's and the defect's at a charge of +1. The elements' energies are our DFT code's too, as the chemical potentials are. The structures, the spins, the orbitals that decide which states count and the band masses are VASP's. So are r²SCAN's own gap and band edges above.", "The level (+1/0) is shallow: no deeper state of its electron was found by a search that began in PBEsol, and a hydrogen-like model with a calculated band mass of 0.24 free-electron masses binds it by roughly 0.017 eV.", "At a charge of +1, it has 1 Ga at 1.94 Å and 5 Sr at 2.52 to 2.81 Å, where N had 1 Ga at 1.91 Å and 5 Sr at 2.55 to 2.72 Å.", "At a charge of −1 the extra electrons spread widely from each of the search's usual starting structures that settled in PBEsol, whose conduction band lies too low. So three distorted starting structures were relaxed again at a k-point where that band lies 0.67 eV higher. None gave a settled structure with those electrons localised in the gap. A DX centre isn't ruled out.", "N₂ and O₂ are taken as no richer than at 1000 K and 1 bar, and all else is at 0 K. With the Fermi level less than 0.61 eV above the valence-band top its energy is below zero, so it would form until it had pushed the Fermi level back.", "The remaining notes are on the crystal's structure and ground state.", "At its size, the gap in r²SCAN is typically 20 to 40% too narrow, by our tests, and can be under half the real one."]}, "run_times": {"this_property": ["Our DFT code, r²SCAN single point, 3 runs: from 5 s (14 atoms, 45 k-points) to 65 s (84 atoms, 1 k-point) on 4 vCPUs (Intel Xeon), summing to 2.2 min.", "Our DFT code, HSE06 single point with band energies (14 atoms, 80 k-points, bands at 1 k-point): 49 s on 16 vCPUs (AMD EPYC).", "Our DFT code, r²SCAN single point with band energies (14 atoms, 96 k-points, bands at 4 k-points): 10 s on 4 vCPUs (AMD EPYC).", "Our DFT code, r²SCAN DFPT Γ-point phonons, permittivity and Born charges with their ground state (14 atoms, 96 k-points, further k-points of its own for the field's response): 2.0 min on 4 vCPUs (AMD EPYC 9R45).", "pydefect, finite-size charge corrections, 11 runs: 2 to 5 s each on 4 vCPUs (AMD EPYC), summing to 25 s.", "Its runs, timed or not, include those on the perfect crystal, and any on an element, but not those behind its hull of competing phases."]}}